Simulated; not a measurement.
{"formula": "Cu2IBr4", "space_group": "P1", "property": "magnetic ground state among collinear orders", "method": {"name": "r²SCAN+rVV10", "program": "dft", "known_error": "On oxides and halides that come out as metals without a U in our tests, it told rightly whether a magnet has a net moment or is an antiferromagnet in 25 of 44, and gave moments to 32 of 38 that have no magnetic order. Its competing phases and elements may have used any of our builds. Put on one zero, their energies agreed within 0.13 meV per atom in nine of ten, but about one magnetic run in fifty ended in another state."}, "notes": ["The moments are spins alone, and a site's is that within a sphere whose radius is about 0.4 of its atom's shortest bond.", "A label such as Cu1 counts that element's sites, in the structure's order.", "The values with spin–orbit coupling rest on a further run, with no atom moved and the spins started along c. All the others leave it out.", "Without a U, r²SCAN+rVV10 can turn an insulating oxide or halide with moments into a metal.", "r²SCAN+rVV10 can give a metal moments that are too large, or that the real one lacks, and can choose the wrong order."], "caution": "Some of these results are doubtful; see the notes after them.", "structure": {"cell": {"a": 6.886, "b": 7.047, "c": 9.027, "alpha": 107.96, "beta": 84.71, "gamma": 103.5}, "sites": [["Cu", "1a", 0, 0, 0], ["Cu", "1a", 0.0223, 0.4897, 0.6003], ["Cu", "1a", 0.4145, 0.8955, 0.8899], ["Cu", "1a", 0.8712, 0.897, 0.4429], ["I", "1a", 0.3598, 0.3621, 0.5033], ["I", "1a", 0.4304, 0.5321, 0.1249], ["Br", "1a", -0.0634, 0.5688, 0.3825], ["Br", "1a", 0.1229, 0.046, 0.2713], ["Br", "1a", 0.0828, 0.6707, 0.876], ["Br", "1a", 0.2766, 0.175, 0.8689], ["Br", "1a", 0.5929, 0.653, 0.7232], ["Br", "1a", 0.5263, 0.8435, 0.3688], ["Br", "1a", 0.691, 0.0925, 0.0506], ["Br", "1a", 0.8145, 0.1834, 0.6473]], "relaxed_in": "r²SCAN+rVV10", "starting_structure": "a calculated one from the Alexandria database"}, "values": {"magnetic_order": "ferromagnetic", "kind_of_order_is_decided_in_this_method": false, "net_moment_μB_per_formula_unit": 1.0, "magnetisation_T": 0.058, "site_moments_μB": {"Cu1": 0.21, "Cu2": 0.24, "Cu3": 0.36, "Cu4": 0.36, "Br1": 0.07, "Br2": 0.05, "Br3": 0.08, "Br4": 0.08, "Br5": 0.05, "Br6": 0.05, "Br7": 0.07, "Br8": 0.07}, "spin_polarisation_at_fermi_level_percent": -99, "whole_band_gap_of_the_insulating_spin_eV": 1.41, "with_spin_orbit": {"sizes_of_spin_moments_μB": {"Cu": {"from": 0.21, "to": 0.36}}, "net_spin_moment_μB_per_formula_unit": 0.98}, "without_it_on_the_same_k_points": {"sizes_of_spin_moments_μB": {"Cu": {"from": 0.21, "to": 0.36}}, "net_spin_moment_μB_per_formula_unit": 1.0}, "list_of_orders": [{"order": "parallel spins", "energy_meV_per_magnetic_atom": 0}, {"order": "spins opposed in all of the Cu3–Cu4 pairs at 4.88 Å (0.3 μB on only 3/4 of the Cu)", "energy_meV_per_magnetic_atom": 0.8}, {"order": "spins opposed in none of the Cu2–Cu4 pairs at 3.89 Å, all of the Cu2–Cu3 pairs at 3.92 Å and all of the Cu3–Cu4 pairs at 4.88 Å", "energy_meV_per_magnetic_atom": 1.1}]}, "ground_state": {"method": "r²SCAN+rVV10", "program": "dft", "energy_above_hull_meV_per_atom": 115}, "notes_on_the_results": {"notes": ["By their coarse meshes of k-points, the list's energies can be several meV off.", "The polarisation is averaged over about 0.1 eV, and is negative since it favours the minority spin.", "The crystal's relaxation moved far from the starting structure.", "The magnetic order is undecided, since the lowest states are too close to rank with confidence. One of them has opposed spins and no net moment, and the values are for another.", "This is the lowest state found from 39 collinear starts. The list's distances and energies, per Cu, are from rougher runs with fewer k-points, on the structure relaxed from parallel spins. With the full k-points, and relaxed only where that promised a gain, the best other state lies 0.8 meV per Cu higher. The list leaves out further states, from +1.5 up.", "It is a half-metal, with its gap in the majority spin."]}}